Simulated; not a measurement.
{"formula": "Cu3VS4", "space_group": "P-43m", "property": "quasiparticle band gap", "method": {"name": "G₀W₀ from r²SCAN with the DFT code's correction for the incomplete basis, without phonons or spin–orbit coupling, but for the values that name the coupling", "program": "The DFT code, with the basis correction from", "known_error": "In our tests on 40 compounds of Cu, G₀W₀ from r²SCAN with the basis correction and the self-energy's diagonal alone missed 26 measured band gaps by 0.3 eV on average (by 14% in the median) and by 0.8 at worst, and was too wide in 6 and too narrow in 20. It lay from 0.19 eV below to 0.78 eV above the 14 measured optical gaps, which excitons can lower, and differed from them by 7% in the median. Spin–orbit coupling was included in those tests."}, "notes": ["For the gap with spin–orbit coupling, each band edge is moved as the coupling moves it in r²SCAN.", "Coordinates of k are in the reciprocal axes of the conventional cell."], "values": {"band_gap_eV": 1.98, "gap_type": "indirect", "valence_top_at": "R", "conduction_bottom_at": "X", "least_direct_gap_eV": 2.25, "least_direct_gap_at": "near k = (0.5, 0.5, 0.2)", "numerical_error_eV": 0.25, "quasiparticle_weight_at_valence_top": 0.7, "quasiparticle_weight_at_conduction_bottom": 0.69, "gap_between_the_same_states_in_r²SCAN_eV": 1.19, "gap_between_the_same_states_with_bare_exchange_eV": null, "band_gap_with_spin_orbit_eV": 1.95, "least_direct_gap_with_spin_orbit_eV": 2.25}, "measured": ["The measured band gap is 1.3 eV, at an unstated temperature, by infrared absorption, taken here to be of the form with space group P-43m (quoted by Kehoe et al., Journal of Materials Chemistry C, 2015).", "A measured gap includes the effects of vibrations and of spin–orbit coupling, which usually narrow it, and an optical one is lower again by the exciton's binding. Where the gap is indirect, a value that isn't said to be direct or indirect may be the lowest direct gap.", "Measured: band gap 1.55 eV (powder, optical spectroscopy)."], "structure": {"cell": {"a": 5.375}, "sites": [["Cu", "3c", 0, 0.5, 0.5], ["V", "1b", 0.5, 0.5, 0.5], ["S", "4e", 0.2632, 0.2632, 0.2632]], "relaxed_in": "r²SCAN", "starting_structure": "a measured one from the Crystallography Open Database"}, "ground_state": {"method": "r²SCAN", "program": "dft", "energy_above_hull_meV_per_atom": 0, "band_gap_eV": 1.19, "magnetic_order": "none"}, "notes_on_the_results": {"notes": ["On 54 k-points, with the screening and the empty bands cut off at 100 eV, G₀W₀'s gap is an unconverged 2.08 eV between the final edge states. Extrapolating the mesh, from 32 and 54 points, changes that by −0.01 eV. The DFT code's own correction for the incomplete basis, taken from two further runs on that finer mesh, one without it and one with it and with the program's own choice of bands and screening cutoff, changes it by −0.09 eV. An edge lies between the mesh's points, where the correction is interpolated. The numerical error is about ±0.25 eV, mostly from the basis. The basis's share of that error isn't measured for this crystal, but is taken as 40% of the correction, and at least 0.25 eV.", "An edge lies at a k-point that only the coarser mesh has, so the gap with bare exchange isn't given.", "The compact d levels of Cu and V converge very slowly with the basis in GW, so where they form a band edge, the gap rests on the DFT code's correction for that basis, and may be off by a few tenths of an eV. Its accuracy isn't established for V, where the error may be larger.", "As is usual, this G₀W₀ takes only the self-energy's diagonal, and linearises the quasiparticle equation. The weights Z are from the runs without the basis correction.", "The DFT code gives the quasiparticle levels and their correction for the basis, and our own scripts extrapolate them in k-points and interpolate them onto a denser mesh of k-points."]}, "run_times": {"this_property": ["G₀W₀@r²SCAN quasiparticle energies with their ground state, 2 runs (8 atoms, 400 bands, 100 eV screening cutoff): 15 s (32 k-points) and 30 s (54 k-points) on 4 vCPUs (AMD EPYC).", "r²SCAN single point with band energies (8 atoms, 54 k-points, bands at 8 k-points): 7 s on 4 vCPUs (AMD EPYC).", "G₀W₀@r²SCAN quasiparticle energies without the basis correction, with their ground state (8 atoms, 54 k-points, 400 bands, 100 eV screening cutoff): 24 s on 4 vCPUs (Intel Xeon).", "G₀W₀@r²SCAN quasiparticle energies with the basis correction, with their ground state (8 atoms, 54 k-points, 264 bands, 100 eV screening cutoff): 25 s on 4 vCPUs (Intel Xeon).", "r²SCAN+SOC single point with band energies (8 atoms, 54 k-points, with a search for the band edges over many further k-points): 9 s on 16 vCPUs (AMD EPYC).", "Together these used 9.1 vCPU-minutes."]}}